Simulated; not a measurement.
{"formula": "Zr6MoAg", "space_group": "I4/mmm", "property": "Bader charges", "method": {"name": "r²SCAN, with Bader's analysis of the density", "program": "our DFT code", "known_error": "In our tests on over 100 crystals, our DFT code's and VASP's mean charges of an element differed by 0.01 e in the median, and by about 0.3 e at most, in perchlorates, where our DFT code's match a calculation with all the electrons."}, "notes": ["Sites are numbered by element in the order of the structure's list, and are given only where an element's atoms differ by 0.05 e or more.", "A Bader charge is not an oxidation state: in a salt it's usually smaller, and in an alloy it also counts how the atoms share the space.", "Our own script averages the atoms' charges, and gives any maximum of the density on a bond between two like atoms of a non-metal or metalloid to those atoms.", "Electrons between the atoms, as in an electride, count as an atom's unless the density has a maximum there."], "values": {"mean_charges_e": {"Zr": 0.44, "Mo": -1.37, "Ag": -1.28}, "charges_of_unlike_sites_e": {"Zr1": -0.04, "Zr2": 0.68}, "mean_basin_volumes_Å3": {"Zr": 20.4, "Mo": 24.7, "Ag": 22.4}}, "structure": {"cell": {"a": 4.705, "c": 15.296}, "sites": [["Zr", "4e", 0, 0, 0.2439], ["Zr", "8g", 0, 0.5, 0.1121], ["Mo", "2a", 0, 0, 0], ["Ag", "2b", 0, 0, 0.5]], "relaxed_in": "r²SCAN", "starting_structure": "a calculated one from the Alexandria database"}, "ground_state": {"method": "r²SCAN", "program": "our DFT code", "energy_above_hull_meV_per_atom": 73, "magnetic_order": "none"}, "run_times": {"this_property": ["Our DFT code, r²SCAN single point with Bader charges (8 atoms, 512 k-points): 19 s on 4 vCPUs (AMD EPYC)."]}}